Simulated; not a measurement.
{"formula": "Y5PtIn4", "space_group": "P4/mmm", "property": "relaxed structure and formation energy", "method": {"name": "r²SCAN", "program": "dft", "known_error": "On alloys and other crystals with few anions or none in our tests, it missed measured formation enthalpies by 0.05 eV per atom and volumes by 1.5% on average. Its competing phases and elements may have used any of our builds. Put on one zero, their energies agreed within 0.13 meV per atom in nine of ten, but about one magnetic run in fifty ended in another state."}, "notes": ["A learned potential took the relaxation's first steps, and DFT finished it. No distortion of lower symmetry was looked for, except any that an order of spins or orbitals brings, so the crystal may be unstable against one.", "The values with spin–orbit coupling rest on a further run, with no atom moved and the spins started along c. All the others leave it out.", "The hull is built from a list of measured and predicted phases of these elements, in the same method. Most of those were relaxed by a learned potential and then loosely by DFT, which in a few left the potential's cell as it was.", "In our tests the cohesive energies of 22 transition metals missed by 0.4 eV per atom on average, and a compound carries its elements' errors in proportion.", "The states at the Fermi level are averaged over about 0.1 eV.", "A label such as Y1 counts that element's sites, in the structure's order.", "The formation energy is relative to hcp Y (ferromagnetic in r²SCAN, unlike the real metal; the moments lower that metal by about 40 meV per Y atom), fcc Pt and tetragonal In.", "Our list of phases has no other structure of this formula, so none was compared."], "caution": "Some of these results are doubtful; see the notes after them.", "structure": {"cell": {"a": 3.511, "c": 20.637}, "sites": [["Y", "1a", 0, 0, 0], ["Y", "2g", 0, 0, 0.2086], ["Y", "2g", 0, 0, 0.4181], ["Pt", "1d", 0.5, 0.5, 0.5], ["In", "2h", 0.5, 0.5, 0.1042], ["In", "2h", 0.5, 0.5, 0.3116]], "relaxed_in": "r²SCAN", "before_relaxation": {"source": "a calculated one from the Alexandria database", "space_group": "P4/mmm", "cell": {"a": 3.548, "c": 20.385}, "sites": [["Y", "1a", 0, 0, 0], ["Y", "2g", 0, 0, 0.2079], ["Y", "2g", 0, 0, 0.4171], ["Pt", "1d", 0.5, 0.5, 0.5], ["In", "2h", 0.5, 0.5, 0.1038], ["In", "2h", 0.5, 0.5, 0.3107]]}}, "values": {"formation_energy_eV_per_atom": -0.747, "energy_above_hull_meV_per_atom": 48, "cohesive_energy_eV_per_atom": 4.33, "band_gap_eV": 0.0, "states_at_fermi_level_per_eV_per_atom": 0.54, "unenhanced_sommerfeld_coefficient_mJ_per_K2_per_mol_of_atoms": 1.27, "density_g_per_cm3": 7.17, "volume_Å3_per_atom": 25.44, "magnetic_order": "ferrimagnetic", "kind_of_order_is_decided_in_this_method": false, "net_moment_μB_per_formula_unit": 0.16, "formation_energy_with_spin_orbit_eV_per_atom": -0.744, "band_gap_with_spin_orbit_eV": 0.0, "states_at_fermi_level_with_spin_orbit_per_eV_per_atom": 0.53, "dimensions_of_bonding": 3, "is_polar": false, "nearest_neighbours_Å": {"Y–Pt": 3.0, "Y–In": 3.27}, "neighbours": {"Y1": "8 In at 3.29 Å and 4 Y at 3.51 Å [cuboctahedron]", "Y2": "8 In (4 at 3.27 and 4 at 3.29 Å) and 4 Y at 3.51 Å [cuboctahedron]", "Y3": "4 Pt at 3.00 Å, 4 In at 3.32 Å and 5 Y (1 at 3.38 and 4 at 3.51 Å)", "Pt": "8 Y at 3.00 Å and 4 Pt at 3.51 Å", "In1": "8 Y at 3.29 Å and 4 In at 3.51 Å [cuboctahedron]", "In2": "8 Y (4 at 3.27 and 4 at 3.32 Å) and 4 In at 3.51 Å"}, "shortest_distances_of_other_pairs_Å": {"Pt–In": 3.89}, "lowest_mixture_of_other_formulas": [{"formula": "Y11Pt4In9", "space_group": "Cmmm", "share_of_atoms": 0.6, "formation_energy_eV_per_atom": -0.923, "structure_is_by_analogy": true}, {"formula": "Y3In2", "space_group": "I4/mcm", "share_of_atoms": 0.25, "formation_energy_eV_per_atom": -0.592, "structure_is_by_analogy": true}, {"formula": "YIn", "space_group": "Cmcm", "share_of_atoms": 0.15, "formation_energy_eV_per_atom": -0.621, "structure_is_by_analogy": true}], "energy_above_that_mixture_meV_per_atom": 48}, "notes_on_the_results": {"notes": ["The YIn in the mixture lies 17 meV per atom below a measured form, which is in space group Pm-3m (COD 1539397).", "The relaxed crystal is itself among the listed phases, one from Alexandria.", "The magnetic order is undecided, since the lowest states are too close to rank with confidence. DFT often gives a metal weak moments that the real one lacks, so this one's may not be real."]}, "run_times": {"relaxation_and_ground_state": ["The learned potential PET-MAD, first guess at the structure, which DFT may not use (10 atoms): 11 s on 4 vCPUs (Intel Xeon).", "r²SCAN single point, 8 runs (10 atoms): from 8 s (128 k-points, light settings) to 29 s (128 k-points, spin-polarised, light settings) on 4 vCPUs (AMD EPYC), summing to 2.4 min.", "r²SCAN single point, 13 runs (spin-polarised): from 10 s (20 atoms, 98 k-points, light settings) to 30 s (20 atoms, 196 k-points) on 16 vCPUs (AMD EPYC), summing to 4.0 min.", "r²SCAN relaxation, 4 runs (spin-polarised): from 15 s (10 atoms, 144 k-points, 4 steps) to 55 s (20 atoms, 196 k-points, 5 steps) on 16 vCPUs (AMD EPYC), summing to 2.1 min.", "r²SCAN single point with band energies (10 atoms, 392 k-points, bands at 100 k-points, spin-polarised): 19 s on 16 vCPUs (AMD EPYC).", "r²SCAN single point with density of states (10 atoms, 98 k-points, 784-point k-mesh for the density of states, spin-polarised): 15 s on 16 vCPUs (AMD EPYC).", "r²SCAN+SOC single point with density of states (10 atoms, 98 k-points, 784-point k-mesh for the density of states): 35 s on 16 vCPUs (AMD EPYC).", "Together these used 2.1 vCPU-hours."]}}